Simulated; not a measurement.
{"formula": "NiPt3", "space_group": "Pmmm", "property": "magnetic moments under pressure", "method": {"name": "r²SCAN, from cells of slightly less and more volume with the shape and atoms relaxed, at 0 K", "program": "dft", "known_error": "In our tests of r²SCAN on three strongly magnetic metals, the net moment's fall with pressure was within 12% of the measured one in two of them, but three times too small in YFe₂, and in 29 crystals whose d ln m/d ln V was 1 or more, another meta-GGA found no magnetic order in half, and typically differed by a factor of two in the rest."}, "notes": ["The values leave out spin–orbit coupling.", "The remaining notes are on the crystal's structure and ground state.", "r²SCAN can give a metal moments that are too large, or that the real one lacks, and can choose the wrong order."], "values": {"log_moment_slope_with_log_volume": 0.9, "hydrostatic_bulk_modulus_GPa": 248}, "structure": {"cell": {"a": 2.739, "b": 3.799, "c": 5.514}, "sites": [["Ni", "1a", 0, 0, 0], ["Pt", "1c", 0, 0, 0.5], ["Pt", "2t", 0.5, 0.5, 0.239]], "relaxed_in": "r²SCAN", "starting_structure": "a calculated one from the Alexandria database"}, "ground_state": {"method": "r²SCAN", "program": "dft", "energy_above_hull_meV_per_atom": 47, "magnetic_order": "ferromagnetic"}, "notes_on_the_results": {"notes": ["With 2% less and more volume (steps of 0.02 in ln V), and the shape and atoms relaxed, in the same magnetic order, the pressure changes by +5.22 and −4.70 GPa, which is a bulk modulus of 248 GPa. Each 1% of volume changes a by 0.30%, b by 0.36% and c by 0.33%.", "The integral of the spin density's size, which is 0.60 μB per atom, changes by −1.91% when squeezed and by +1.69% when stretched, so d ln m/d ln V is 0.90. The net moment changes by −0.037 and +0.032 μB per formula unit.", "The remaining notes are on the crystal's structure and ground state.", "Another structure of this formula, one built by analogy with a form of CoPt₃, in space group R-3m, lies 43 meV per atom below the crystal."]}, "run_times": {"this_property": ["r²SCAN relaxation in a fixed cell, 8 runs (4 atoms, 3,672 k-points, spin-polarised): from 21 s to 43 s (both of those: 1 step) on 16 vCPUs (AMD EPYC), summing to 4.1 min."]}}